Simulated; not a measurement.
{"formula": "AlSb", "crystal": "AlSb", "space_group": "F-43m", "property": "how much a point defect lowers the lattice thermal conductivity", "of": {"defect": "As on Sb's site", "site": "4c (0.25, 0.25, 0.25)", "charge": 0, "unpaired_electrons": 0, "guest's_distance_from_that_site_in_r²SCAN_Å": 0.0, "masses_amu": {"As": 74.9, "Sb": 121.8}, "1e20_per_cm3_as_percent_of_the_atoms": 0.3}, "series": ["Defects on Sb's site in AlSb, at a charge of 0, as scatterers of heat", "As on Sb's site in AlSb, at each charge, as a scatterer of heat", "As on Sb's site in different crystals, at a charge of 0, as a scatterer of heat"], "method": {"programs": "VASP 6.6.1 for the forces, phono3py 4.13 for three-phonon scattering and the Boltzmann equation, FourPhonon 1.3 for four-phonon scattering, and our own scripts for the sum over the three lowest branches, isotope scattering (by Tamura's formula), relaxations, force constants and T-matrix", "steps": ["The defect's spin and starting structure were taken from a separate search of ours in VASP, among several structures. By that search's energies in r²SCAN+rVV10, set against HSE06's band edges, this is its stable charge for Fermi levels from 0 to 1.76 eV above the valence-band top, in a gap of 1.76 eV.", "It was relaxed in r²SCAN in supercells of 64 and 216 sites, and from r²SCAN's structure in HSE06 and in PBEsol in 64, each at that method's own lattice constants. Since one k-point can distort a defect in the small supercell, r²SCAN relaxed it there with 4 symmetric ones, and the force that one alone then leaves was taken out of the other two methods' relaxations. Its distances and stretching constants are given for the large supercell in r²SCAN, and for the small one in the other two.", "In each of those, force constants were calculated for the guest and its first neighbours, and for any far-moved or spin-bearing atoms and their neighbours, by moves of ±0.02 Å, with symmetry used for equivalent atoms. In r²SCAN's small supercell that was done for the nearest 17 atoms, out to about the second neighbours, and every method takes the outer ones' part from there. HSE06 and PBEsol take the change from the small supercell to the large one from r²SCAN. Further out, to about 12 Å, the change in the force constants comes from the defect's strain and the pure crystal's third-order constants.", "Each phonon's rate of scattering is the T-matrix's, which holds to all orders for one defect in an endless crystal (after Mingo and others, 2010). It's averaged over the defect's orientations, multiplied by the concentration, and added to the phonon's other rates. A rate that is given for a frequency is a weighted mean over the phonons within about 12% of it, each scaled to it as the fourth power (or within about 20% and as the square, for the pure crystal's). So near a sharp resonance it can be far from the rate at that very frequency. Mass and bonds interfere, so their separate parts don't add up to the whole. A resonance here is a frequency at which one scattering channel's phase shift rises through an odd multiple of π/2, where that channel scatters as strongly as it can. It may be sharp or very broad, and is counted only if the shift goes on by at least 0.1π before it falls back. The shifts are found with the crystal's spectrum smoothed over about 0.2% of its highest frequency, so a resonance that needs a sharper feature of that spectrum, such as a flat band's edge, isn't counted. In 200 tests on coarser grids of frequencies and wavevectors, 96% gave the same result within 3%. In the others the lowest resonance moved by up to 60%, or was found on only one grid.", "The pure crystal was relaxed in each method, at 0 K and with no thermal expansion. HSE06's was relaxed in r²SCAN with the hybrid's change in the forces and stress added, as found in a supercell of 64 atoms.", "Its harmonic force constants come from moving each atom by ±0.02 Å, in r²SCAN in a supercell of 216 atoms. HSE06's and PBEsol's are those, plus the method's own difference from r²SCAN in 64 atoms. Each supercell has one k-point, away from Γ, and a cutoff of 420 eV. The dipoles' long-range part has VASP's Born charges in PBEsol, and the electronic permittivity in r²SCAN from our DFT code. It's multiplied by 1.05 in HSE06 and 0.91 in PBEsol, as fitted to their distant force constants.", "Its third- and fourth-order constants were fitted to the forces in small, randomly shaken supercells, in r²SCAN and in PBEsol. HSE06 has no fit of its own. It takes r²SCAN's, with the third order multiplied by 1.04, the ratio of the two methods' cubic forces in one shaken supercell.", "The conductivity is the lattice's alone, with three-phonon, four-phonon and natural isotope scattering, and is a mean over directions unless one is named. Relaxation times were summed over a mesh of 29,791 wavevectors, except in the three lowest branches, which our own script summed over 6,000 distinct ones that crowd towards Γ. There the three- and four-phonon rates are interpolated, with the three-phonon ones near Γ calculated on meshes two and four times as fine. For longer waves than were calculated, both are taken to fall as the square of the frequency. What the full solution of the Boltzmann equation adds to the relaxation times' result was taken from a mesh of 9,261 wavevectors, and the tunnelling between branches was added."], "known_error": "This method missed our pass mark against measurements at 300 K. For 11 impurities that give few free carriers, r²SCAN's added thermal resistivity is typically off by a factor of 1.6, either way, where the mark was 1.5. The worst three are off by 2.5 to 3, and the conductivity itself typically by 22%. Of 21 pairs of their samples that differ clearly, 15 are in the right order. A twelfth impurity gave no result. The change in the force constants is cut off beyond the nearest atoms, in every method alike. Against r²SCAN's own forces for a frozen sound wave, on ten dopants, that put the bonds' part of the scattering off by about 10% in the middle of the acoustic band, and by a typical factor of 1.5 (2.7 at worst) at the lowest frequencies tested, either way. Against published calculations of 12 defects, r²SCAN's added resistivity is within 40% for nine. For three shallow dopants it's about two to four times smaller than theirs, which we haven't explained."}, "results": {"r²SCAN": {"mean_conductivity_at_300_K_W_per_m_K": {"pure": 62.6, "1e17 per cm³": 62.5, "1e18 per cm³": 61.8, "1e19 per cm³": 56.4, "1e20 per cm³": 38.6, "1e21 per cm³": 18.2}, "defects_per_cm3_that_lower_it_by": {"a tenth": 1e+19, "half": 2.1e+20}, "with_1e20_defects_per_cm3": {"fall_at_300_K_percent": 38, "added_thermal_resistivity_at_300_K_m_K_per_kW": 10, "conductivity_at_300_K_with_part_of_the_scattering_W_per_m_K": {"the change of mass alone": 43.2, "the change of the bonds alone": 51.4}, "other_conductivities_W_per_m_K": {"at 200 K": {"pure": 104, "with_defects": 56.0}, "at 400 K": {"pure": 42.9, "with_defects": 29.3}, "at 600 K": {"pure": 25.1, "with_defects": 19.5}, "with boundaries that limit free paths to 20 nm, at 300 K": {"pure": 6.33, "with_defects": 5.26}, "with boundaries that limit free paths to 100 nm, at 300 K": {"pure": 17.9, "with_defects": 12.3}, "with boundaries that limit free paths to 1000 nm, at 300 K": {"pure": 42.6, "with_defects": 24.9}}, "below_which_half_of_the_heat_is_carried_by_relaxation_times_at_300_K": {"frequency_THz": {"pure": 1.9}, "free_path_nm": {"pure": 350}}, "mean_scattering_rates_of_phonons_at_300_K_per_ns": {"0.5 THz": {"by_the_defects": 0.013, "by_their_mass_alone": 0.0098, "by_their_bonds_alone": 0.0026, "in_the_pure_crystal": 1.5}, "1 THz": {"by_the_defects": 0.26, "by_their_mass_alone": 0.18, "by_their_bonds_alone": 0.065, "in_the_pure_crystal": 2.8}, "1.5 THz": {"by_the_defects": 2.6, "by_their_mass_alone": 1.4, "by_their_bonds_alone": 0.93, "in_the_pure_crystal": 8.6}, "2 THz": {"by_the_defects": 15, "by_their_mass_alone": 7.4, "by_their_bonds_alone": 7.5, "in_the_pure_crystal": 19}, "3 THz": {"by_the_defects": 60, "by_their_mass_alone": 32, "by_their_bonds_alone": 18, "in_the_pure_crystal": 14}}}, "lowest_resonance": "none up to 3.7 THz, below which over 90% of the pure crystal's heat is carried", "the_guest's_neighbours": [{"to": "4 Al", "distance_Å": 2.52, "stretching_constant_eV_per_Å2": 4.5}], "Sb's_neighbours_in_the_pure_crystal": [{"to": "4 Al", "distance_Å": 2.68, "stretching_constant_eV_per_Å2": 5.0}], "principal_stiffnesses_against_moving_that_atom_alone_eV_per_Å2": {"As": [9.0, 9.0, 9.0], "Sb in the pure crystal": [9.1, 9.1, 9.1]}}, "PBEsol": {"mean_conductivity_at_300_K_W_per_m_K": {"pure": 40.7, "1e17 per cm³": 40.7, "1e18 per cm³": 40.5, "1e19 per cm³": 39.0, "1e20 per cm³": 30.9, "1e21 per cm³": 15.9}, "defects_per_cm3_that_lower_it_by": {"a tenth": 2.8e+19, "half": 5e+20}, "with_1e20_defects_per_cm3": {"fall_at_300_K_percent": 24, "added_thermal_resistivity_at_300_K_m_K_per_kW": 7.8, "conductivity_at_300_K_with_part_of_the_scattering_W_per_m_K": {"the change of mass alone": 33.6, "the change of the bonds alone": 36.7}, "other_conductivities_W_per_m_K": {"at 200 K": {"pure": 68.7, "with_defects": 47.0}, "at 400 K": {"pure": 28.0, "with_defects": 22.7}, "at 600 K": {"pure": 16.6, "with_defects": 14.5}, "with boundaries that limit free paths to 20 nm, at 300 K": {"pure": 5.02, "with_defects": 4.28}, "with boundaries that limit free paths to 100 nm, at 300 K": {"pure": 12.2, "with_defects": 9.27}, "with boundaries that limit free paths to 1000 nm, at 300 K": {"pure": 25.9, "with_defects": 18.8}}, "below_which_half_of_the_heat_is_carried_by_relaxation_times_at_300_K": {"frequency_THz": {"pure": 1.3}, "free_path_nm": {"pure": 400}}, "mean_scattering_rates_of_phonons_at_300_K_per_ns": {"0.5 THz": {"by_the_defects": 0.016, "by_their_mass_alone": 0.012, "by_their_bonds_alone": 0.0036, "in_the_pure_crystal": 1.7}, "1 THz": {"by_the_defects": 0.37, "by_their_mass_alone": 0.24, "by_their_bonds_alone": 0.1, "in_the_pure_crystal": 3.1}, "1.5 THz": {"by_the_defects": 5.9, "by_their_mass_alone": 2.7, "by_their_bonds_alone": 2.6, "in_the_pure_crystal": 17}, "2 THz": {"by_the_defects": 34, "by_their_mass_alone": 14, "by_their_bonds_alone": 18, "in_the_pure_crystal": 35}, "3 THz": {"by_their_mass_alone": 27, "by_their_bonds_alone": 15, "in_the_pure_crystal": 35}}}, "lowest_resonance": {"frequency_THz": 2.8}, "the_guest's_neighbours": [{"to": "4 Al", "distance_Å": 2.52, "stretching_constant_eV_per_Å2": 4.5}], "Sb's_neighbours_in_the_pure_crystal": [{"to": "4 Al", "distance_Å": 2.67, "stretching_constant_eV_per_Å2": 5.0}], "principal_stiffnesses_against_moving_that_atom_alone_eV_per_Å2": {"As": [8.7, 8.7, 8.7], "Sb in the pure crystal": [8.7, 8.7, 8.7]}}}, "structure": {"host": {"cell_in_Å": {"r²SCAN": {"a": 6.184}, "PBEsol": {"a": 6.169}}, "sites_in_r²SCAN": [["Al", "4a", 0.0, 0.0, 0.0], ["Sb", "4c", 0.25, 0.25, 0.25]], "starting_structure": "a measured one from the Crystallography Open Database"}, "the_guest's_place_in_r²SCAN_as_fractions_of_the_cell": [0.25, 0.25, 0.25], "nearby_atoms_in_r²SCAN_in_Å_from_the_guest_with_x_along_a_and_y_in_the_plane_of_a_and_b": [["As", 0.0, 0.0, 0.0], ["Al", -1.46, -1.45, -1.45], ["Al", 1.45, 1.45, -1.46], ["Al", 1.45, -1.45, 1.45], ["Al", -1.45, 1.45, 1.45], ["Sb", 3.06, 3.06, 0.0], ["Sb", -3.06, 0.0, -3.06], ["Sb", 3.06, 0.0, 3.06], ["Sb", 0.0, -3.05, -3.06], ["Sb", 3.06, 0.0, -3.06], ["Sb", -3.06, 3.06, 0.0], ["Sb", -3.06, 0.0, 3.06], ["Sb", 0.0, 3.06, 3.06], ["Sb", -3.06, -3.06, 0.0], ["Sb", 0.0, 3.06, -3.06], ["Sb", 0.0, -3.06, 3.06], ["Sb", 3.06, -3.06, 0.0]]}, "notes": {"on all the methods": ["These values are for this defect alone, spread at random, with no clusters or precipitates. The higher concentrations may be far more than the crystal can dissolve.", "Spin–orbit coupling is left out.", "In r²SCAN, the added resistivity at 1e20 per cm³ changes by 0.67% without the finest mesh of wavevectors, by relaxation times, and by 3.5% if the second neighbours' own force constants come from the strain alone.", "The pure crystal's own force constants and scattering rates were calculated once beforehand, in 218 core-hours, which the runs below leave out."], "on PBEsol": ["Left free, it lost some of the symmetry of r²SCAN's structure in the small supercell, but gained only 2 meV by that. The single k-point lacks that symmetry too and is the likely cause, so it was relaxed again with the symmetry held, and that is the structure used."]}, "run_times": ["r²SCAN relaxation in VASP, 6 runs (64 to 216 atoms): 408 to 1,719 s each on 32 vCPUs (AMD EPYC, Intel Xeon).", "r²SCAN relaxation in VASP (64 atoms): 93 s on 16 vCPUs (AMD EPYC).", "r²SCAN force constants in VASP (64 atoms): 595 s on 16 vCPUs (AMD EPYC).", "the change in the force constants, and the supercell's stability, 4 runs: 1 to 2 s each on 4 vCPUs (AMD EPYC).", "r²SCAN force constants in VASP, 2 runs (216 atoms): 1,270 to 1,449 s each on 32 vCPUs (AMD EPYC, Intel Xeon).", "the T-matrix, and the Boltzmann equation in phono3py, 3 runs: 260 to 360 s each on 16 vCPUs (Intel Xeon).", "the scattering's phase shifts, for any resonances, 3 runs: 75 to 117 s each on 16 vCPUs (AMD EPYC, Intel Xeon).", "HSE06 relaxation in VASP (64 atoms): 430 s on 16 vCPUs (AMD EPYC).", "HSE06 force constants in VASP (64 atoms): 1,394 s on 16 vCPUs (AMD EPYC).", "PBEsol relaxation in VASP, 2 runs (64 atoms): 104 to 374 s each on 16 vCPUs (AMD EPYC, Intel Xeon).", "PBEsol force constants in VASP (64 atoms): 225 s on 16 vCPUs (AMD EPYC)."]}